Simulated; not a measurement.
{"formula": "Hf3FeCo8", "space_group": "R3m", "property": "electric field gradients and quadrupole couplings", "method": {"name": "r²SCAN", "program": "dft", "known_error": "In our tests on 74 crystals, none a known magnet or with a U, 83 quadrupole couplings lay typically 10% from the measured ones, but small ones can be far off, and in four salts with nearly degenerate d orbitals Fe's Mössbauer splittings were mostly 1.6 to 3 times too large."}, "notes": ["The gradients are for atoms at rest. Vzz is the tensor's principal value of largest size. A coupling is the size of eQVzz/h, for the isotope's tabulated quadrupole moment Q (Stone, IAEA, INDC(NDS)-0833, 2021). A site's number counts its element's sites in the structure's order.", "Spin–orbit coupling is left out, which can move the gradients at and beside Hf. In our tests it moved some heavy elements' by next to nothing, and Bi's in Bi₂Se₃ by over half.", "The gradients are those of the magnetic state, whose order, uneven filling of the orbitals or slight distortion can give a site a gradient or an asymmetry that the structure's symmetry forbids. Where it makes a site's atoms differ, the largest is given. An NQR line leaves out the hyperfine field of that order, which would split it.", "The remaining notes are on the crystal's structure and ground state.", "r²SCAN puts the magnetic metals Cr, Fe and Co too low in energy beside many of their compounds, so one that has been made can seem unstable, most of all where that element is among its competing phases.", "r²SCAN can give a metal moments that are too large, or that the real one lacks, and can choose the wrong order."], "caution": "Some of these results are doubtful; see the notes after them.", "values": {"sites": {"Hf1": {"Vzz_1e21_V_per_m2": 1.16, "asymmetry": 0.0, "isotope": "177Hf", "quadrupole_coupling_size_MHz": 94.4, "highest_NQR_line_MHz": 20.2}, "Hf2": {"Vzz_1e21_V_per_m2": -1.95, "asymmetry": 0.0, "isotope": "177Hf", "quadrupole_coupling_size_MHz": 159, "highest_NQR_line_MHz": 34.1}, "Hf3": {"Vzz_1e21_V_per_m2": 0.21, "asymmetry": 0.0, "isotope": "177Hf", "quadrupole_coupling_size_MHz": 17.0, "highest_NQR_line_MHz": 3.64}, "Fe": {"Vzz_1e21_V_per_m2": -1.56, "asymmetry": 0.0}, "Co1": {"Vzz_1e21_V_per_m2": -5.79, "asymmetry": 0.0, "Vzz_axis": "along c", "isotope": "59Co", "quadrupole_coupling_size_MHz": 58.8, "highest_NQR_line_MHz": 12.6}, "Co2": {"Vzz_1e21_V_per_m2": -5.34, "asymmetry": 0.0, "Vzz_axis": "along c", "isotope": "59Co", "quadrupole_coupling_size_MHz": 54.2, "highest_NQR_line_MHz": 11.6}, "Co3": {"Vzz_1e21_V_per_m2": -5.15, "asymmetry": 0.43, "Vzz_axis": "at 33° to its shortest bond (to Co)", "isotope": "59Co", "quadrupole_coupling_size_MHz": 52.3, "highest_NQR_line_MHz": 11.0}, "Co4": {"Vzz_1e21_V_per_m2": -5.77, "asymmetry": 0.26, "Vzz_axis": "at 38° to its shortest bond (to Co)", "isotope": "59Co", "quadrupole_coupling_size_MHz": 58.6, "highest_NQR_line_MHz": 12.5}}}, "structure": {"cell": {"a": 4.809, "c": 23.612}, "sites": [["Hf", "3a", 0, 0, 0], ["Hf", "3a", 0, 0, 0.1276], ["Hf", "3a", 0, 0, 0.5104], ["Fe", "3a", 0, 0, 0.6312], ["Co", "3a", 0, 0, 0.3164], ["Co", "3a", 0, 0, 0.8163], ["Co", "9b", 0.1672, 0.8328, 0.3991], ["Co", "9b", 0.1662, 0.8338, 0.9007]], "relaxed_in": "r²SCAN", "starting_structure": "a calculated one from the Alexandria database"}, "ground_state": {"method": "r²SCAN", "program": "dft", "energy_above_hull_meV_per_atom": 47, "magnetic_order": "ferromagnetic"}, "notes_on_the_results": {"notes": ["By Löwdin's projections, Co1's d orbitals hold 7.77 electrons, and dxy + dx²−y² − (dxz + dyz)/2 − dz² is −0.04, with z along the axis of Vzz; Co2's d orbitals hold 7.79 electrons, and dxy + dx²−y² − (dxz + dyz)/2 − dz² is −0.01, with z along the axis of Vzz; Co4's d orbitals hold 7.78 electrons, and dxy + dx²−y² − (dxz + dyz)/2 − dz² is −0.03, with z along the axis of Vzz. These counts move charge from anions to cations, so they compare only between sites with like neighbours, and to about 0.03 electron. A positive imbalance makes Vzz more positive, but uneven p orbitals, which aren't counted, often outweigh it.", "At Hf1, Hf2, Hf3 and Fe, a coarser mesh of k-points may change the gradient by up to a quarter, or by 0.04 × 10²¹ V/m² where it is small."]}, "run_times": {"this_property": ["r²SCAN single point with electric field gradients, 2 runs (12 atoms, spin-polarised): 73 s (500 k-points) and 2.4 min (1,323 k-points) on 16 vCPUs (AMD EPYC).", "r²SCAN single point (12 atoms, 500 k-points, spin-polarised): 81 s on 16 vCPUs (AMD EPYC).", "Together these used 79 vCPU-minutes."]}}